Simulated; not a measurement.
{"film": "amorphous In–Zn oxide (In:Zn = 2:1)", "defect": "an oxygen vacancy", "method": "Plane-wave PAW DFT in VASP 6.6.1, with the potentials In_d, Ga_d_GW, Zn, O and H, at 450 eV, in a periodic amorphous cell of about 72 metal atoms, made self-consistent at the one k-point (¼, ¼, ¼). Each run begins with a rough one in PBEsol, which in a charged cell gives a BRMIX warning, as it starts from neutral atoms. Every run is a single point at a structure that r²SCAN relaxed in our DFT code, in a cell that a learned potential had quenched. A defect's structure is a minimum from a search about one site. It needn't be the lowest there, nor its charge the stable one. The cell has one defect for about 100 O, and a uniform background cancels any charge. Its O are matched to the perfect film's by the least movement, which also names any vacant site, and a distance from the defect is from the nearest of that site and its H. r²SCAN and LAK are meta-GGAs, and HSE06 is a screened hybrid. A shift is a core electron's binding energy, as XPS sees it, less its element's mean in the perfect cell. An initial-state shift has no hole, and is that of the depth of r²SCAN's 1s level, for the metals too. A shift with the hole comes from the cost in total energy of taking an electron from one atom's O 1s, In 3d, Ga 2p or Zn 2p shell and out of the cell, while the valence electrons relax, without spin, and the atoms and the other core electrons are held. That cost less the 1s level's depth is set against its mean over eight O, or two atoms of that metal, drawn at random from the perfect cell, and the difference is added to the initial-state shift. A defect's cell is aligned with the perfect one on the levels of the half of the atoms that lie furthest from the defect. The atoms described are any hydroxyl's O, the nearest metal to any H on metal and, where electrons are trapped, the nearby metal or pair of metals whose spheres gain most s electrons in r²SCAN. Beside an H, those must also match the metals that hold the electrons in our DFT code. If that leaves no O or no metal, the most changed one is added, which is that within 4 Å whose 1s level the defect moves most, up or down. In, Ga and Zn count as bonded to O within 2.65, 2.35 and 2.5 Å, and to H within 2.45, 2.2 and 2.25, and H to O within 1.3.", "film's_making": "The film is modelled by 8 cubic, periodic and stoichiometric cells of 168 atoms, with no surface and no hydrogen of their own. A learned potential cooled each from a melt, at 30 K/ps from 1,900 to 700 K, at no pressure. Most compositions were cooled more slowly, but those like this one then tend to crystallise. r²SCAN relaxed the cells to zero pressure, though a cube keeps a shear stress of about 1 GPa, and aged them: it put a vacancy (neutral, and +2) or a proton at each O, or a hydride beside each metal atom, relaxed, undid that and relaxed again, and kept any form that was over 0.04 eV lower with no O–O or metal–metal bond. A wider search can still find lower ones. A sputtered or ALD film isn't made so, and its structure may differ.", "known_errors": "An initial-state shift can have the wrong sign beside a defect: in our first 450 or so defects, r²SCAN's hole added 0.4 to 1.0 eV at a hydroxyl, and took 0.3 to 1.0 eV from a metal with trapped electrons, 0.2 ± 0.1 from a hydride's metal and 0.1 ± 0.2 from an O beside a vacancy. Beside a charged defect that was alone, with no free carriers, the shifts would be roughly 0.2 eV higher for each positive charge and lower for each negative one, which can be 100% of them, and that isn't added. The few drawn atoms leave the zero of the shifts with a hole unsure by about 0.04 eV, or 8% of a shift of 0.5 eV. In five defects' cells, a cutoff of 600 eV or four k-points moved r²SCAN's shifts by at most 0.01 eV, or 2% of their mean size. Between gases, such shifts were within about 5% of those of PySCF with all electrons, though each metal had only two or three gases. No larger cell was tried, and no second code has repeated a film.", "lab_check": "Against hydroxyls' measured O 1s shifts in eight crystalline hydroxides and oxyhydroxides, r²SCAN's were 14% (0.16 eV) off on average, mostly too small, which passes our bar of 25%. LAK's and HSE06's were 12% off. In amorphous InGaZnO₄, ZnGa₂O₄ and ZnAl₂O₄, seven separations of O 1s from a metal's line, less the same in that metal's own oxide, were 92% (0.23 eV) off in r²SCAN, which misses that bar, though the sources themselves scatter by 0.1 to 0.3 eV. The shifts of metal–metal bonds in GaSe and InSe had the right sign and were 33% too small, but are too few for a test. No shift at a vacancy or a hydride was checked.", "series": "XPS shifts: oxygen vacancies in amorphous In–Zn oxide (In:Zn = 2:1)", "cell": {"name": "cell 3, site 109", "atoms_with_no_defect": "In48 Zn24 O96", "side_Å": 13.03, "film's_density_g/cm³": 6.48}, "charge": "0", "metals_about_the_vacant_site_in_the_perfect_film": "In4", "atoms_within_4_Å_of_the_defect_or_described_below,_by_their_numbers_in_this_cell,_xyz_in_Å": "the vacant site: 0.00 0.00 0.00; In 24: -1.60 -0.23 -0.41; In 38: 1.21 -1.71 -1.15; O 131: -0.61 -1.15 -2.02; In 42: 1.14 0.17 2.17; O 106: 1.83 1.66 0.89; O 151: 2.00 -1.53 0.86; In 25: 1.70 1.94 -1.11; O 140: 2.56 -0.07 -1.51; O 102: -2.37 1.40 -1.63; O 73: 0.16 -1.57 2.84; O 159: 0.53 1.31 -2.93; O 162: -2.64 -2.13 -0.50; O 79: 0.37 -3.52 -0.17; O 95: -0.01 1.65 3.17; Zn 67: -1.75 3.12 -0.84; In 4: 0.97 -3.12 1.76; O 123: 0.24 3.51 -1.27; O 135: -2.41 2.76 1.17; Zn 65: -1.43 1.26 -3.34; In 8: -3.34 0.91 1.74", "about_this_form": ["In r²SCAN this form's highest filled level lies 0.3 to 0.7 eV under the conduction edge. ", "The film doesn't go back once this defect is undone, so its changes include a lasting rearrangement."], "atoms": [{"line": "O 1s of atom 131", "is": "the most changed O within 4 Å", "neighbours_(and_how_many_O_each_metal_has)": "In at 2.10 Å (5 O), In at 2.11 Å (3 O), In at 2.29 Å (6 O)", "from_the_defect_Å": 2.41, "in_the_perfect_film": "In at 2.13 Å (5 O), In at 2.16 Å (6 O), In at 2.18 Å (6 O)", "moved_from_there_Å": 0.46, "initial-state_shift_in_r²SCAN_eV": -0.17, "of_which_the_change_from_the_perfect_film_eV": 0.66, "shift_with_the_hole_eV": {"r²SCAN": -0.5, "LAK": -0.51, "HSE06": -0.52}}, {"line": "In 3d of atom 24", "is": "a metal with a share of the trapped electrons", "neighbours": "O at 2.11, 2.17 and 2.18 Å; nearest metal In at 2.99 Å", "from_the_defect_Å": 1.66, "in_the_perfect_film": "O at 2.09, 2.10, 2.11, 2.13 and 2.24 Å; nearest metal In at 3.12 Å", "moved_from_there_Å": 0.61, "s_electrons_gained_in_r²SCAN": 0.2, "initial-state_shift_in_r²SCAN_eV": 0.46, "of_which_the_change_from_the_perfect_film_eV": 0.7, "shift_with_the_hole_eV": {"r²SCAN": -0.26, "LAK": -0.24, "HSE06": -0.27}}], "other_atoms_within_4_Å": {"columns": "the atom (and its neighbours), its distance from the defect in Å, its initial-state shift in r²SCAN, and the change in that from the perfect film, in eV", "rows": ["In 38 (5 O, was 6 O) 2.39 0.23 0.39", "In 42 (5 O, was 6 O) 2.46 0.36 0.55", "O 106 (In3) 2.63 0.20 0.48", "O 151 (In3Zn) 2.66 0.35 0.59", "In 25 (6 O, was 5 O) 2.81 0.38 0.41", "O 140 (In4) 2.98 0.44 0.33", "O 102 (In2Zn2) 3.20 0.21 0.06", "O 73 (In2Zn) 3.24 0.44 0.40", "O 159 (In3Zn) 3.25 -0.15 0.08", "O 162 (In4) 3.43 0.15 0.54", "O 79 (In4) 3.54 0.50 0.19", "O 95 (In3) 3.58 0.20 0.46", "Zn 67 (4 O) 3.68 0.19 0.29", "In 4 (4 O) 3.71 0.71 0.33", "O 123 (In3Zn) 3.74 0.24 0.12", "O 135 (In3Zn, was In2Zn) 3.84 0.14 0.33", "Zn 65 (4 O) 3.85 -0.41 0.06", "In 8 (5 O) 3.88 0.50 0.13"]}, "initial-state_shifts_in_r²SCAN_of_the_cell's_95_O": {"mean_change_from_the_perfect_film_of_the_12_within_4_Å_eV": 0.35, "greatest_eV": {"here": 0.78, "at_the_same_sites_in_the_perfect_film": 0.76}, "number_over_+0.8_eV": {"here": 0, "at_the_same_sites_in_the_perfect_film": 0}}, "mean_seconds_for_one_hole_on_16_vCPUs,_with_the_last_two_starting_from_r²SCAN's_orbitals": {"the start in PBEsol": 218, "r²SCAN": 418, "LAK": 522, "HSE06": 2142}, "run_times": ["r²SCAN ground state, with core levels and field gradients, in VASP, 2 runs (167 to 168 atoms): 613 to 779 s each on 16 vCPUs (Intel Xeon).", "single points with a core hole in r²SCAN, then LAK, then HSE06, in VASP, 2 runs (167 atoms): 3,217 to 3,385 s each on 16 vCPUs (AMD EPYC).", "LAK ground state, with core levels and field gradients, in VASP (167 atoms): 822 s on 16 vCPUs (Intel Xeon).", "HSE06 ground state, with core levels and field gradients, in VASP (167 atoms): 2,318 s on 16 vCPUs (Intel Xeon)."]}